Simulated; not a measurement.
{"formula": "BaAu2Ge2", "space_group": "I4/mmm", "property": "electric field gradients and quadrupole couplings", "method": {"name": "r²SCAN", "program": "dft", "known_error": "These runs use's own PAW data, which differ from the ground state's."}, "notes": ["The gradients are for atoms at rest. Vzz is the tensor's principal value of largest size. A coupling is the size of eQVzz/h, for the isotope's tabulated quadrupole moment Q (Stone, IAEA, INDC(NDS)-0833, 2021).", "Spin–orbit coupling is left out, which can move the gradients at and beside Au. In our tests it moved some heavy elements' by next to nothing, and Bi's in Bi₂Se₃ by over half."], "caution": "Some of these results are doubtful; see the notes after them.", "structure": {"cell": {"a": 4.674, "c": 10.665}, "sites": [["Ba", "2a", 0, 0, 0], ["Au", "4e", 0, 0, 0.3641], ["Ge", "4d", 0, 0.5, 0.25]], "relaxed_in": "r²SCAN", "starting_structure": "a calculated one from the Alexandria database"}, "values": {"sites": {"Ba": {"Vzz_1e21_V_per_m2": 4.74, "asymmetry": 0.0, "isotope": "137Ba", "quadrupole_coupling_size_MHz": 27.0, "highest_NQR_line_MHz": 13.5}, "Au": {"Vzz_1e21_V_per_m2": 3.02, "asymmetry": 0.0, "Vzz_axis": "along c (towards a neighbouring Au)", "isotope": "197Au", "quadrupole_coupling_size_MHz": 39.9, "highest_NQR_line_MHz": 20.0}, "Ge": {"Vzz_1e21_V_per_m2": -9.02, "asymmetry": 0.0, "isotope": "73Ge", "quadrupole_coupling_size_MHz": 42.8, "highest_NQR_line_MHz": 7.13}}}, "ground_state": {"method": "r²SCAN", "program": "dft", "energy_above_hull_meV_per_atom": 47, "magnetic_order": "none"}, "notes_on_the_results": {"notes": ["At Au, a coarser mesh of k-points changes the gradient by 13%.", "By Löwdin's projections in the DFT code, Au's d orbitals hold 9.56 electrons, and dxy + dx²−y² − (dxz + dyz)/2 − dz² is −0.08, with z along the axis of Vzz. These counts move charge from anions to cations, so they compare only between sites with like neighbours, and to about 0.03 electron. A positive imbalance makes Vzz more positive, but uneven p orbitals, which aren't counted, often outweigh it.", "The gradient at Au is less sure than the known error says. Those of linear gold(I) were 11 to 38% too small, and those of square-planar gold(III) up to 1.9 mm/s off, most of all where the measured one is near zero.", "At Ba and Ge, a coarser mesh of k-points may change the gradient by up to a quarter, or by 0.04 × 10²¹ V/m² where it is small.", "The remaining notes are on the crystal's structure and ground state.", "Another structure of this formula, one built by analogy with a form of BaAu₂Sn₂, in space group P4/nmm, lies 39 meV per atom below the crystal."]}, "run_times": {"this_property": ["r²SCAN single point with electric field gradients (5 atoms, 3,888 k-points): 44 s on 4 vCPUs (Intel Xeon).", "r²SCAN single point with electric field gradients on a coarser k-mesh as a check (5 atoms, 1,600 k-points): 36 s on 4 vCPUs (Intel Xeon).", "r²SCAN single point (5 atoms, 864 k-points): 23 s on 4 vCPUs (Intel Xeon).", "Together these used 6.9 vCPU-minutes."]}}